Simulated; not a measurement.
{"formula": "Ga3AlP4", "space_group": "I-42m", "property": "point defect", "of": {"defect": "C on P's site"}, "method": {"name": "HSE06 supercell at one k-point, with the atoms held where r²SCAN left them after a search in PBEsol, and corrected for its size", "program": "VASP 6.6.1, with our DFT code for the band gap and the permittivities, and pydefect 0.10.1 for the correction", "known_error": "Only two deep acceptors' levels were checked, which were 0.06 and 0.13 eV deeper than measured."}, "notes": ["Charges from +1 to −1 were calculated, in a supercell of 48 atoms whose images lie 10.2 Å apart. There, at one mean-value k-point, away from Γ, VASP relaxed ten defect structures with PBEsol, and then, with r²SCAN, the best at each charge that the defect held. A relaxation stops, often at its first step in the second functional, once it is predicted to gain under 4 meV more in the first or 8 meV in the second, and that gain is counted. One that runs out of steps may have up to 50 meV left. The size correction (after Kumagai and Oba) uses a static permittivity of 10.9.", "Only the nearest neighbours are listed, so longer bonds may be left out.", "A shallow level's depth isn't the hybrid's own, since the model takes its mass and permittivity from the study in r²SCAN.", "The remaining notes are on the crystal's structure and ground state.", "The gap in r²SCAN is typically 20 to 30% too narrow, by our tests."], "caution": "Some of these results are doubtful; see the notes after them.", "values": {"host_band_gap_eV": 2.29, "stable_charges": [0, -1], "transition_levels": [{"charges": "0/-1", "above_valence_band_eV": 0.07, "below_conduction_band_eV": 2.22, "kind": "shallow acceptor"}]}, "structure": {"cell": {"a": 5.459, "c": 10.918}, "sites": [["Ga", "2a", 0, 0, 0], ["Ga", "4d", 0, 0.5, 0.25], ["Al", "2b", 0, 0, 0.5], ["P", "8i", 0.2503, 0.2503, 0.375]], "relaxed_in": "r²SCAN", "starting_structure": "a calculated one from the Alexandria database"}, "ground_state": {"method": "r²SCAN", "program": "our DFT code", "energy_above_hull_meV_per_atom": 3, "magnetic_order": "none"}, "notes_on_the_results": {"notes": ["VASP then ran HSE06 on two of the defect's structures and on the perfect cell, with the atoms held. Those are the states that were stable in r²SCAN or might become so, and the hybrid hasn't tested any other charge. The valence-band top is the perfect cell's highest level, moved by r²SCAN's step from its k-point to the true top, and the gap of 2.3 eV is HSE06's by our DFT code.", "As the Fermi level rises through the gap, the defect's charge goes from 0 to −1. (0/−1) is shallow: no deeper state of its hole was found, and a hydrogen-like model with a calculated band mass of 0.6 free-electron masses binds it by roughly 0.069 eV. No positive state was found to be stable in the gap.", "Counting from the valence-band top, the study from r²SCAN's energies, in the same gap, has (0/−1) shallow, about 0.069 eV from the valence-band top by a hydrogen-like model.", "At a charge of −1, it has 1 Al at 2.01 Å and 3 Ga at 2.04 Å, where P had 3 Ga at 2.36 Å and 1 Al at 2.37 Å.", "In HSE06 some of the charge is in a band at a charge of 0, so that state is left out.", "These further numbers aren't settled. A state at a charge of 0 isn't counted, since some of the charge is in a band. If it is counted, then by HSE06's own states, at 0 and −1, (0/−1) lies 0.22 eV above the valence-band top. The energy of so spread a hole depends on the cell. At its one k-point, the perfect crystal's highest filled level lies 0.15 eV below the valence-band top, and the hole gains up to 0.13 eV by exchange with itself."]}, "run_times": {"this_property": ["Our DFT code, r²SCAN single point (8 atoms, 75 k-points): 3 s on 4 vCPUs (AMD EPYC 9R45).", "Our DFT code, HSE06 single point with band energies (8 atoms, 75 k-points, bands at 3 k-points): 34 s on 16 vCPUs (AMD EPYC).", "Our DFT code, r²SCAN single point with band energies (8 atoms, 147 k-points, bands at 4 k-points): 13 s on 4 vCPUs (Intel Xeon Platinum 8259CL).", "Our DFT code, r²SCAN DFPT Γ-point phonons, permittivity and Born charges with their ground state (8 atoms, 5×5×5 k-mesh, further k-points of its own for the field's response): 97 s on 4 vCPUs (Intel Xeon Platinum 8259CL).", "pydefect, finite-size charge corrections, 10 runs: 2 to 4 s each on 4 vCPUs (AMD EPYC), summing to 22 s.", "Its runs, timed or not, include those on the perfect crystal, and the semilocal search for the defect's structures."]}}